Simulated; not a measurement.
{"subject": "Diffusion of one Ga adatom on TiN(111), with a full layer of O in the places of the next N", "series": ["Adatoms on TiN(111), with a full layer of O in the places of the next N, in which the adatom changes"], "substrate": "The cell has Ti₄₈N₃₆O₂₄ and one adatom, in 10.35 × 10.35 Å at 120°, and is 24.7 Å high. The slab was cut from the bulk crystal, with 7 atomic layers, of which 4 are Ti. The lowest 3 are held at the bulk's places. A held layer of O covers its back. Its lattice constants are r²SCAN+rVV10's. The full, ordered layer is an idealised ending. The clean slab was relaxed in each semilocal method, also from one random shake, which found nothing lower by over 0.02 eV.", "method": {"r²SCAN+rVV10": "Plane-wave PAW in the DFT code, with a cutoff of 570 eV (the middle of a smooth one), 3 × 3 k-points centred on Γ, Gaussian smearing of 0.15 eV extrapolated to zero, and a dipole correction. Sites and saddles were run without spin, unless a test of each found a lower magnetic state. Each site and saddle is converged to 0.03 eV/Å on DFT's own forces, and each saddle's DFT curvature along its path is negative or nearly zero, unless a doubt says otherwise. Forces had an SCF tolerance of 1e-6 eV an atom, which is looser than the default. Each energy had the default, and the program's search for lower electronic states.", "rev-vdW-DF2": "Converged in the same way in the same cell, with a cutoff of 510 eV. Its points began at r²SCAN+rVV10's, and it had no search of its own for other sites or paths.", "RPBE": "Converged in the same way in the same cell, with a cutoff of 510 eV. Its points began at r²SCAN+rVV10's, and it had no search of its own for other sites or paths.", "search": "The learned potential PET-MAD-S v1.6.0, corrected to this case's 18 r²SCAN+rVV10 points, proposed the structures. From 6 unlike places it found 1 site and traced 1 path between sites. Exchange with the surface's atoms isn't covered. Every energy here is DFT's, but which sites a saddle joins, and the stability of each point in other directions, rest on that corrected potential.", "left_out": "The energies have no zero-point or thermal part, and no spin–orbit coupling. The cell is neutral, and the surface has no defects but those named."}, "known_errors": ["Against 87 measured barriers on flat faces, mostly of metals, r²SCAN+rVV10's median error is 26% (0.08 eV), more often too high than too low, which misses our mark of 20%. Between cases that share an adatom or a substrate and differ by over 0.1 eV, it has the right order in 169 of 186 pairs, with a mean error of 47% of the mean difference. The measurements have errors too, and those of different laboratories sometimes differ severalfold. Only 9 of them aren't on metals (Ge(001), Si(001), TiO2(110), graphene), and there the median error is 31% (0.09 eV), or 26% in PBEsol.", "Against 26 measured adsorption energies of metal atoms, nearly all on metals, r²SCAN+rVV10's median error is 26% (0.53 eV; always guessing the measured median gives 15%), and it binds too strongly in 21. That misses our mark of 10%.", "A harder search from other starts, begun on another potential, was made for 19 random cases of this sort (4 slower ones, on the less symmetric faces above all, had not ended, and may do worse). It changed 1 of 18 barriers by over 0.03 eV (+0.12 eV), and 3 more had a value in only one of the searches. Rearranged structures are only met by chance, and it met one over 0.1 eV below the usual search's lowest in 4 of those cases. In one its lowest site was 0.1 eV (3%) lower.", "Thicker or wider slabs of this sort weren't tried with an adatom."], "meanings": "An adsorption energy is from the clean slab and the free atom, and is negative where the atom binds. A barrier for hopping is the highest saddle on the lowest route that was found from the adatom's lowest site to a copy of it, less that site's energy. A structure counts as rearranged, and not as a site, if an atom of the slab has left its place, or if the adatom lies over 2 Å below where it would touch the slab from above (by covalent radii).", "energies_eV": {"barrier for hopping, in the easiest direction": {"r²SCAN+rVV10": 0.054, "rev-vdW-DF2": 0.035, "RPBE": 0.025}, "adsorption energy": {"r²SCAN+rVV10": -2.712, "rev-vdW-DF2": -2.786, "RPBE": -2.222}}, "agreement_between_methods": ["The barrier for hopping spans 0.029 eV among these 3 methods, or 76% of their mean size.", "The adsorption energy spans 0.564 eV among these 3 methods, or 22% of their mean size.", "They agree on the sign of each energy that more than one of them gives."], "rates_per_second": {"about": "At 25, 100, 250 and 400 °C, for crossing one copy of that saddle from the site that its barrier counts from, by transition-state theory with no tunnelling or recrossing. Every method takes r²SCAN+rVV10's prefactors, which treat the adatom alone, on a held slab, as a quantum harmonic oscillator. The prefactors haven't been checked against measurements, and an error of 0.1 eV in a barrier changes a rate 49-fold at 25 °C and 5.6-fold at 400 °C.", "hopping, in the easiest direction": {"prefactor": "1.6e12, 1.6e12, 1.6e12, 1.6e12 (from vibrations of 1.5, 1.7 and 4.5 THz at the site, and 1.4 and 4.9 THz across the saddle)", "note": "The barrier is under 3 kT from 25 °C in r²SCAN+rVV10, rev-vdW-DF2 and RPBE. The motion is then no longer by separate hops, and the rate is only a scale.", "r²SCAN+rVV10": "1.9e11, 3.0e11, 4.8e11, 6.2e11", "rev-vdW-DF2": "4.1e11, 5.3e11, 7.3e11, 8.7e11", "RPBE": "6.0e11, 7.3e11, 9.1e11, 1.0e12", "fastest_over_slowest": "3.1, 2.5, 1.9, 1.6"}}, "routes_in_r²SCAN+rVV10": {"barrier for hopping, in the easiest direction": "Routes of this height span the whole plane. On the corrected potential one of them has 1 move, of 3.0 Å, and advances by (0.0, -3.0) Å."}, "sites_and_saddles_in_r²SCAN+rVV10": {"lowest site": {"nearest_neighbours_A": "2 O at 2.28, 1 O at 2.41, 1 Ti at 3.18, 2 Ti at 3.25", "height_over_the_clean_slab's_outermost_atom_A": 1.71, "most_displaced_atom_of_the_slab": "O, by 0.11 Å", "adatom's_Bader_charge_e": 0.82, "adatom's_Hirshfeld_moment_muB": 0.0, "change_in_the_work_function_eV": -0.67, "atoms_around_the_adatom_A": "Ga 0.00 0.00 0.00; O 0.72 -1.43 -1.63; O 0.72 1.42 -1.63; O -1.76 0.00 -1.64; Ti 1.63 0.00 -2.73; Ti -0.98 1.51 -2.71; Ti -0.98 -1.51 -2.71; O 3.34 0.00 -1.70; O -1.83 2.99 -1.70; O -1.83 -2.99 -1.70; N -0.11 0.00 -3.90"}, "saddle of the hop": {"energy_over_the_lowest_site_eV": 0.054, "nearest_neighbours_A": "1 O at 2.14, 1 O at 2.52, 1 O at 2.53, 1 Ti at 2.91", "height_over_the_clean_slab's_outermost_atom_A": 1.77, "most_displaced_atom_of_the_slab": "Ti, by 0.19 Å", "adatom's_Bader_charge_e": 0.8, "adatom's_Hirshfeld_moment_muB": 0.0, "change_in_the_work_function_eV": -0.75, "adatom's_rough_share_of_the_motion_along_the_path": 0.97, "atoms_around_the_adatom_A": "Ga 0.00 0.00 0.00; O -0.67 1.15 -1.68; O 1.83 -0.27 -1.72; O -0.68 -1.72 -1.72; Ti 0.17 -0.29 -2.89; O 1.88 2.69 -1.75; O -3.27 -0.28 -1.75; Ti 0.16 2.71 -2.71; Ti -2.42 1.22 -2.71; Ti 2.75 1.20 -2.69; Ti -2.42 -1.78 -2.69; O 1.88 -3.26 -1.75"}}, "clean_surface": {"work_function_eV": {"r²SCAN+rVV10": 5.64, "rev-vdW-DF2": 5.91, "RPBE": 5.61}, "top_layer's_d_band_centre_from_the_Fermi_level_eV": {"r²SCAN+rVV10": {"Ti": 0.68}}}, "free_atom": {"moment_muB": {"r²SCAN+rVV10": 1.0, "rev-vdW-DF2": 1.0, "RPBE": 1.0}}, "run_times": ["r²SCAN+rVV10 relaxation of a clean slab (108 atoms): 578 s on 16 vCPUs (AMD EPYC).", "search for sites and paths on the learned potential PET-MAD-S v1.6.0 (109 atoms): 81 s on 8 vCPUs (Intel Xeon).", "r²SCAN+rVV10 single points that steer the search in the DFT code, 2 runs (109 atoms): 10 to 19 s each on one H100.", "search for sites and paths on the learned potential PET-MAD-S v1.6.0, corrected to the DFT points so far, 4 runs (109 atoms): 81 to 310 s each on 8 vCPUs (AMD EPYC, Intel Xeon).", "r²SCAN+rVV10 points that settle a minimum, and its search for lower states, in the DFT code (109 atoms): 53 s on one H100.", "r²SCAN+rVV10 points that settle a saddle, and its search for lower states, in the DFT code, 3 runs (109 atoms): 44 to 74 s each on one H100.", "r²SCAN+rVV10 single point of a clean slab, with the search for lower states, in the DFT code (108 atoms): 621 s on 16 vCPUs (AMD EPYC).", "r²SCAN+rVV10 states of a free atom in the DFT code (1 atoms): 394 s on 8 vCPUs (Intel Xeon).", "r²SCAN+rVV10 single points for the adatom's vibrations in the DFT code, 2 runs (109 atoms): 25 to 27 s each on one H100.", "rev-vdW-DF2 relaxation of a clean slab, 2 runs (108 atoms): 31 to 286 s each on 16 vCPUs (AMD EPYC).", "rev-vdW-DF2 single point of a clean slab, with the search for lower states, in the DFT code (108 atoms): 261 s on 16 vCPUs (AMD EPYC).", "rev-vdW-DF2 states of a free atom in the DFT code (1 atoms): 200 s on 8 vCPUs (AMD EPYC).", "rev-vdW-DF2 points that settle a minimum, and its search for lower states, in the DFT code (109 atoms): 39 s on one H100.", "rev-vdW-DF2 points that settle a saddle, and its search for lower states, in the DFT code (109 atoms): 54 s on one H100.", "RPBE relaxation of a clean slab, 2 runs (108 atoms): 24 to 261 s each on 16 vCPUs (AMD EPYC).", "RPBE single point of a clean slab, with the search for lower states, in the DFT code (108 atoms): 226 s on 16 vCPUs (AMD EPYC).", "RPBE states of a free atom in the DFT code (1 atoms): 120 s on 8 vCPUs (Intel Xeon).", "RPBE points that settle a minimum, and its search for lower states, in the DFT code (109 atoms): 36 s on one H100.", "RPBE points that settle a saddle, and its search for lower states, in the DFT code (109 atoms): 48 s on one H100."]}